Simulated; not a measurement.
{"formula": "Mg4ZnSe5", "space_group": "R3m", "property": "lattice thermal conductivity", "of": {"temperature_K": 600}, "method": {"name": "the phonons' Boltzmann equation with three-phonon, four-phonon and isotope scattering, and wave-like tunnelling between branches, on forces from r²SCAN+rVV10", "program": "The DFT code, phono3py 4.13 and FourPhonon 1.3, with our own scripts for the force constants", "known_error": "In our tests near 300 K, some in PBEsol, crystals that were too anharmonic for this method or had imaginary modes came out at 0.3 to 4 times the measured value."}, "notes": ["Mg and Zn are ordered here on sites with like surroundings, over which a real sample may mix them at random. The conductivity is the ordered model's. Scattering by disorder is left out, so the disordered alloy's may be several times lower, above all where it mixes unlike masses.", "An element's sites are numbered in the order in which the structure lists them.", "Wavevectors q are in the reciprocal axes of the conventional cell.", "The remaining notes are on the crystal's structure and ground state.", "The gap in r²SCAN+rVV10 is typically 20 to 30% too narrow, by our tests."], "caution": "Some of these results are doubtful; see the notes after them.", "values": {"conductivity_W_per_m_K": null}, "structure": {"cell": {"a": 4.146, "c": 50.966}, "sites": [["Mg", "3a", 0, 0, 0], ["Mg", "3a", 0, 0, 0.1979], ["Mg", "3a", 0, 0, 0.4011], ["Mg", "3a", 0, 0, 0.5989], ["Zn", "3a", 0, 0, 0.7994], ["Se", "3a", 0, 0, 0.1475], ["Se", "3a", 0, 0, 0.3508], ["Se", "3a", 0, 0, 0.5486], ["Se", "3a", 0, 0, 0.7514], ["Se", "3a", 0, 0, 0.9497]], "relaxed_in": "r²SCAN+rVV10", "starting_structure": "a calculated one from the Alexandria database"}, "ground_state": {"method": "r²SCAN+rVV10", "program": "dft", "energy_above_hull_meV_per_atom": 30, "magnetic_order": "none"}, "notes_on_the_results": {"notes": ["The conductivity isn't settled, since in displacements as large as thermal motion's at 600 K the cubic forces are 30.3% of the harmonic ones, and we trust force constants of the lattice at rest only up to 30%. Its phonons' widths are on average 2.2% of their frequencies. The fitted force constants give no imaginary phonon.", "The solution itself came to 5.93 W/(m K), as a mean over directions. That and the figures below may be far off, and count as no values. In our tests, crystals that were too anharmonic mostly came out at 0.4 to 0.9 times their measured conductivities, but CuI at 4 times. The force constants were fitted to the forces in 142 randomly displaced supercells, with Born charges found by perturbation theory with r²SCAN.", "By direction, the solution came to 6.51 W/(m K) in the plane of a and b, and 4.79 along c.", "The heat capacity is 1.60 MJ/(m³ K). In displacements as large as classical thermal motion's, the cubic forces are 30% of the harmonic ones. The strongest bonds set that figure, which says little of a loosely held atom. Over all the modes, most of which carry little heat, the phonons' widths are on average 2.2% of their frequencies, and would be 0.8% without four-phonon scattering. Four-phonon collisions make 28% of the scattering of those that carry the heat.", "Half of the heat is carried by phonons below 54 cm⁻¹, and nine tenths below 102, in a spectrum that reaches 347 and whose widest gap runs from 228 to 275. Half is carried by free paths of over 30 nm, in modes that hold 2.8% of the heat capacity. Half is carried by phonons that are faster than 2.3 km/s, and half by those that live longer than 13 ps. These medians follow whichever modes still carry the heat, so more scattering can raise them.", "By frequency, in steps of 20 cm⁻¹ from zero, the shares of the heat are 7, 28, 22, 21, 12, 5 and 3%, with 4% above 140. By branch, counted from the lowest at each wavevector, the first 6 carry 16, 16, 12, 7, 11 and 5%, and the other 24 together 32%.", "These are the 8 modes with the largest shares of the heat on this mesh of 867 wavevectors, each with its number of equivalent wavevectors, its frequency, speed and lifetime, and their joint share: branch 3 at q = (1/17, 0, 0), ×6, 27 cm⁻¹, 4.9 km/s, 38 ps, 2.9%; branch 5 at q = (0, 0, 1), a wave that triples the cell, ×2, 34 cm⁻¹, 5.0 km/s, 74 ps, 2.9%; branch 2 at q = (1/17, 0, 0), ×6, 13 cm⁻¹, 2.5 km/s, 140 ps, 2.8%; branch 5 at q = (0, 1/17, 1), ×6, 40 cm⁻¹, 4.4 km/s, 40 ps, 2.5%; branch 1 at q = (1/17, 0, 0), ×6, 11 cm⁻¹, 2.3 km/s, 120 ps, 2.0%; branch 1 at q = (1/17, 0, 1), ×6, 21 cm⁻¹, 2.5 km/s, 76 ps, 1.6%; branch 1 at q = (1/17, 1/17, 1), ×12, 26 cm⁻¹, 2.8 km/s, 34 ps, 1.4%; branch 2 at q = (1/17, 1/17, 1), ×12, 28 cm⁻¹, 2.9 km/s, 30 ps, 1.3%. The modes nearest Γ also stand for the longer waves that the mesh misses, so their shares, and those of the lowest frequencies, depend on the mesh. The four-phonon rates are sampled at random, so the lifetime and share of a mode that is scattered mostly that way can be far off.", "It would be 45% higher without four-phonon scattering, 2% higher with one isotope of each element, and 3% lower by relaxation times, which treat every collision as resisting the flow. Tunnelling between modes gives 3% of it, or 0.19 W/(m K), which is left out of the shares of the heat above. Our own correction for the longest sound waves, which phono3py's mesh samples poorly, gives 8% of the conductivity. In grains of 100 nm, whose walls scatter every phonon, it is 4.12 W/(m K), or 69% as much. Of the heat in those grains, tunnelling aside, half is carried below 65 cm⁻¹ and nine tenths below 115, and the lowest three branches carry 37%. With the bulk crystal's tunnelling, the conductivity within such a grain is 4.71 W/(m K) along a, 4.71 along b and 2.96 along c. Tunnelling isn't calculated again for the mean values without four-phonon scattering, with one isotope of each element and in grains, but is held at 0.19 W/(m K).", "By the fitted force constants, the lowest optical mode at Γ is 33 cm⁻¹, moving the atoms mostly perpendicular to c, with 67% of its kinetic energy on Se (27% on Se5 and 20% on Se1), 19% on Zn and 14% on Mg; and the lowest mode of the waves that double the cell, at q = (0, 0, 3/2), is 18 cm⁻¹, moving the atoms mostly perpendicular to c, with 65% of its kinetic energy on Se (26% on Se1 and 21% on Se4), 23% on Zn and 12% on Mg. Under 40 cm⁻¹ the fit can be off by tens of cm⁻¹, and can hide a weak instability.", "A separate calculation of its harmonic spectrum, by frozen waves, found no imaginary mode at its own wavevectors."]}, "run_times": {"this_property": ["Drawing of randomly displaced supercells: 1 s on 4 vCPUs (AMD EPYC).", "r²SCAN+rVV10 single point, 142 runs: from 8 s (50 atoms, 4 k-points) to 46 s (50 atoms, 24 k-points) on 16 vCPUs (AMD EPYC), summing to 30 min.", "r²SCAN+rVV10 single point, 4 runs (40 atoms, 4 k-points): 18 to 21 s each on 4 vCPUs (AMD EPYC), summing to 78 s.", "r²SCAN DFPT permittivity and Born charges with their ground state (10 atoms, 100 k-points, further k-points of its own for the field's response): 2.4 min on 4 vCPUs (Intel Xeon Platinum 8488C).", "phono3py and FourPhonon, phonon Boltzmann transport with three-phonon scattering and randomly sampled four-phonon processes, after a fit of force constants to given forces (10 atoms, 867 three-phonon q-points): 2.4 min on 16 vCPUs (AMD EPYC).", "Together these used 9.0 vCPU-hours."]}}